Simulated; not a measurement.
{"subject": "A step of wet etching: the Al–N bond of Al(OH)F(H₂O)–NHAl(OH)₂(H₂O), attacked in water by H₃PO₄, with 3 further water molecules", "context": "The cluster is a free molecule that stands for one site of AlN, with no lattice to hold it. A metal starts with at most four neighbours here, fewer than it has in many solids, and so may react far more easily than its film. Its levels include its uptake of water, which is taken to be fast, so they aren't like for like with a nonmetal's. It can take up only the case's own few waters, which it shares with any second metal, so it may still have too few. The etchant is met in hot phosphoric acid. Clusters and etchants are crossed systematically, so this needn't be a workable etch, and one step's rate isn't a film's etch rate.", "cluster_smiles": "[OH][Al]([OH])(<-[OH2])[NH:2][Al:1]([OH])(<-[OH2])[F]", "etchant_smiles": "[OH:3]P(O)(O)=O", "numbered_atoms": "1 is the centre, 2 leaves it, and 3 or an atom like it attacks. Protons on N, O, S and halogens are free to move, so the names are of the starting forms.", "total_charge": 0, "method": {"search": "A learned potential (OrbMol-v2), with a correction for the solvent that we fitted to DFT, searched at random for the complexes, intermediates and saddles, with protons passing directly or by way of the other molecules. It kept only paths on which the named etchant breaks the named bond, though a water may bind the centre too, and which leave the cluster's other bonds whole. So an attack by another of the molecules, on another bond or on a capping group may be faster. It also left out structures with a further bridge to a metal, which can be much lower. Most of that search ran on a quicker network that we taught to copy the potential, which then refined the lowest. A second search tried more of the waters on each metal, and other ways of sharing them and their protons, at the minima and saddles of the likelier paths, and a third did so again at those that then seemed to decide the barrier. DFT converged those that seemed clearly lower, and ωB97M-V chose among them. B3LYP-D4 binds each of a metal's ligands about 10 kJ/mol more weakly than ωB97M-V. That, and its liking for H₃O⁺, were then allowed for in choosing those forms, the paths and the side wells. All structures are closed shells, so no path by way of radicals, or of the solid's own electrons and holes, was searched.", "structures_and_vibrations": "B3LYP-D4 in PySCF, in a C-PCM continuum of water with SMD's radii (but at least 2 Å for metals), then converged the lowest candidates, followed each saddle downhill to both its ends by relaxations in short steps, and gave the vibrations, by differences of its forces. Its basis is def2-SVP on H to F, and def2-TZVP on heavier atoms without the main groups' f functions, with diffuse functions on N, chalcogens and halogens. Every structure, vibration and energy here is from DFT or beyond. ", "energies": "Final energies are single points by PySCF, in the def2-TZVPD basis with density fitting, in SMD's continuum of water at 25 °C, with SMD18's radii for Br and I and at least 2 Å for each metal. Elements past Kr have def2's scalar-relativistic core potentials, and there is no other relativity, no spin–orbit coupling and no counterpoise correction. The second continuum is C-PCM, with 1.2 times the van der Waals radii (1.32 Å for H, and at least 2.4 Å for metals) and no surface tensions. The values in a vacuum are on the same structures. There most ions with two or more negative charges don't bind their last electrons, which only the basis holds in. CCSD(T) is a composite estimate of its basis limit in a vacuum, with ωB97M-V's solvation energy added: Hartree–Fock in quadruple zeta, MP2's correlation extrapolated from triple and quadruple zeta (both by PySCF), and Psi4's DLPNO-CCSD(T) less its local MP2 in triple zeta, with its normal cut-offs, but for a tight one on pairs and looser ones on triples. The bases are jun-cc-pV(n+d)Z for H, B to F and Al to Cl, cc-pwCVnZ for the d block, and aug-cc-pwCVnZ less its highest diffuse shell for the heavier p block, with core potentials from Cu on. The d block's outer cores and the heavier p block's d shells are correlated, and other cores are frozen. On 14 small reactions of ours, the local approximation was 0.014 eV (0.6% of their mean size) from canonical CCSD(T) on average, and at most 0.04 eV (3%), and bound every complex a little too weakly.", "charges_and_bond_orders": "Charges, Wiberg's bond orders (both in intrinsic atomic orbitals) and frontier levels are ωB97M-V's in SMD. Atoms are numbered by their lines in that point's own structure, and angles are in degrees.", "free_energies": "A free energy adds to each method's energy the zero-point and thermal terms of a rigid rotor and harmonic oscillator, with Grimme's free-rotor entropy for soft modes, at 1 mol/L. Each state is the lowest arrangement that was found for it, with no symmetry number or entropy of conformers, so values are for one bond. Changes of conformer and of hydrogen bonds, the moves of protons away from an intermediate's centre or within the reactants' and products' complexes, and a metal's uptake of water are all taken to be fast.", "barriers_and_rates": "The barrier is the largest rise in free energy along the path, from the separate reactants, their complex, or any intermediate that is reached before that rise's top. B3LYP-D4, with estimated thermal terms, judges which minima off the path are so reached. But where such a minimum seemed deep enough to raise the barrier, and its way in lay within about 30 kJ/mol of that top, ωB97M-V at 25 °C settles it for all methods. Every method's barrier is along the path that is lowest by ωB97M-V, which needn't be its own lowest. Rates are Eyring's, with no tunnelling or recrossing. The continuum is that of pure water at 25 °C at every temperature, which is a rough stand-in for a hot or concentrated bath, and its own entropy is counted in the energy. Bringing molecules together costs a gas's entropy here, so a barrier from the separate reactants probably grows too fast with temperature, by roughly 15 kJ/mol in 100 K, and these rates give no reliable activation energy."}, "known_errors": "These calculations missed their check against measurements, in every method. On 31 measured rates of molecules in water, ωB97M-V's barriers are 13 kJ/mol (17%) off on average, which is over a hundredfold in rate. It orders 49 of 53 clearly different pairs of molecules' rates rightly, but its differences are about as far off as the measured ones are large. Against 19 etch rates of Si, Ge and their compounds, each taken as one site's barrier, it's 27 kJ/mol (30%) off, and orders only 16 of 21 clear pairs rightly, so it doesn't predict selectivities. Its 22 activation energies are 30 kJ/mol (51%) too low on average. No molecule tested an oxidation, fluoride's attack on Si, or any bond of Si or Ge but Si–O, and nothing tested HfO₂, ZrO₂, a low-k film or any III–V compound but AlN. For metals, ωB97M-V's barriers are 15 kJ/mol (29%) too low on average for eight exchanges on dissolved Al and Ga. Against nine etch rates of metals' oxides they are 44 (54%) too low, and order only 8 of 14 clear pairs rightly. In our own tests, three new searches in place of the one, with an earlier and less thorough way of following them up, moved 102 barriers by 4 kJ/mol (6%) on average, 13 of them by over 10, and by at most 26. Converging and vibrating the structures again in a triple-zeta basis on every atom moved 21 smaller cases' barriers by 1.2 kJ/mol (1.4%) on average, and by at most 4. The forces leave out the grid's response. Adding it, on a finer grid, moved 34 structures' free energies by 0.3 kJ/mol on average (0.4% of a typical barrier), and by at most 3.", "separate_reactants": {"about": "The zero of every level is the cluster alone at 1 mol/L, and the etchant together with its waters at 1 mol/L, each in the continuum. The cluster's form has NH₂(Al)(Al) and OH(Al) in place of the named form's NH(Al)(Al) and OH₂(Al), since none was found that is clearly lower by ωB97M-V. Its metal has taken up no more water there, so the other levels include any that it then binds.", "cluster": {"centre": "Al6", "centre's_charge": 1.6, "centre's_neighbours": [{"atoms": "Al6–N5", "group": "NH₂(Al), which leaves", "length_ang": 1.918, "bond_order": 0.45, "charge": -1.07, "hydrogen_bonds_accepted": 0}, {"atoms": "Al6–O7", "group": "OH", "length_ang": 1.773, "bond_order": 0.55, "charge": -0.91, "hydrogen_bonds_accepted": 1, "angle_from_the_leaving_atom": 101}, {"atoms": "Al6–O8", "group": "OH", "length_ang": 1.739, "bond_order": 0.66, "charge": -0.99, "hydrogen_bonds_accepted": 0, "angle_from_the_leaving_atom": 112}, {"atoms": "Al6–F9", "group": "F", "length_ang": 1.705, "bond_order": 0.56, "charge": -0.66, "hydrogen_bonds_accepted": 0, "angle_from_the_leaving_atom": 108}], "highest_filled_eV": -10.97, "lowest_empty_eV": 0.445}, "etchant_with_its_waters": {"molecules": "H₃PO₄ + 3 H₂O", "highest_filled_eV": -11.023, "imaginary_modes_counted_as_real_per_cm": ["14i"]}}, "mechanism": "binding first: the metal takes a new group, beside its waters or in place of one, and the bond breaks afterwards", "lowest_path_found": [{"point": "the reactants' complex", "molecules": "Al₂H₁₆NO₈F²⁺ + HPO₄²⁻", "free_energy_at_25_C_kJ_per_mol": {"ωB97M-V": -25.6, "PBE0-D3(BJ)": -23.6, "r²SCAN-D4": -40.5, "LC-ωPBE-D3(BJ)": -28.2, "ωB97M-V in C-PCM": -23.5}, "energy_without_thermal_terms_by_ωB97M-V_kJ_per_mol": -116.1, "centre": "Al6", "centre's_charge": 1.5, "centre's_neighbours": [{"atoms": "Al6–N5", "group": "NH₂(Al), which leaves", "length_ang": 1.983, "bond_order": 0.42, "charge": -1.03, "hydrogen_bonds_accepted": 0}, {"atoms": "Al6–O7", "group": "OH₂", "length_ang": 1.925, "bond_order": 0.36, "charge": -0.73, "hydrogen_bonds_accepted": 0, "angle_from_the_leaving_atom": 96}, {"atoms": "Al6–O8", "group": "OH₂", "length_ang": 2.039, "bond_order": 0.3, "charge": -0.69, "hydrogen_bonds_accepted": 0, "angle_from_the_leaving_atom": 178}, {"atoms": "Al6–F9", "group": "F", "length_ang": 1.759, "bond_order": 0.49, "charge": -0.69, "hydrogen_bonds_accepted": 0, "angle_from_the_leaving_atom": 95}, {"atoms": "Al6–O15", "group": "OH₂", "length_ang": 1.93, "bond_order": 0.37, "charge": -0.74, "hydrogen_bonds_accepted": 0, "angle_from_the_leaving_atom": 94}, {"atoms": "Al6–O17", "group": "OH₂", "length_ang": 1.924, "bond_order": 0.37, "charge": -0.76, "hydrogen_bonds_accepted": 0, "angle_from_the_leaving_atom": 92}]}, {"point": "saddle 1", "what": "Between the two ends of its descents, Al6–O13 forms.", "unstable_mode_per_cm": "80i", "that_mode_mostly_changes": ["Al6–O13"], "free_energy_at_25_C_kJ_per_mol": {"ωB97M-V": -16.0, "PBE0-D3(BJ)": -8.5, "r²SCAN-D4": -22.1, "LC-ωPBE-D3(BJ)": -14.7, "ωB97M-V in C-PCM": -24.7}, "energy_without_thermal_terms_by_ωB97M-V_kJ_per_mol": -104.8, "centre": "Al6", "centre's_charge": 1.52, "centre's_neighbours": [{"atoms": "Al6–N5", "group": "NH₂(Al), which leaves", "length_ang": 1.908, "bond_order": 0.47, "charge": -1.04, "hydrogen_bonds_accepted": 0}, {"atoms": "Al6–O7", "group": "OH", "length_ang": 1.784, "bond_order": 0.55, "charge": -0.91, "hydrogen_bonds_accepted": 1, "angle_from_the_leaving_atom": 111}, {"atoms": "Al6–O8", "group": "OH", "length_ang": 1.767, "bond_order": 0.58, "charge": -0.93, "hydrogen_bonds_accepted": 1, "angle_from_the_leaving_atom": 122}, {"atoms": "Al6–F9", "group": "F", "length_ang": 1.738, "bond_order": 0.52, "charge": -0.68, "hydrogen_bonds_accepted": 0, "angle_from_the_leaving_atom": 100}, {"atoms": "Al6–O13", "group": "O(P)", "length_ang": 2.554, "bond_order": 0.15, "charge": -1.01, "hydrogen_bonds_accepted": 1, "angle_from_the_leaving_atom": 81}]}, {"point": "intermediate 1", "what": "an intermediate with the bond whole, and a new group other than water on the metal", "molecules": "Al₂H₁₃PNO₁₀F + 2 H₂O", "free_energy_at_25_C_kJ_per_mol": {"ωB97M-V": -73.5, "PBE0-D3(BJ)": -68.0, "r²SCAN-D4": -79.9, "LC-ωPBE-D3(BJ)": -72.6, "ωB97M-V in C-PCM": -86.8}, "energy_without_thermal_terms_by_ωB97M-V_kJ_per_mol": -166.3, "centre": "Al6", "centre's_charge": 1.47, "centre's_neighbours": [{"atoms": "Al6–N5", "group": "NH₂(Al), which leaves", "length_ang": 2.001, "bond_order": 0.4, "charge": -1.04, "hydrogen_bonds_accepted": 0}, {"atoms": "Al6–O7", "group": "OH₂", "length_ang": 1.965, "bond_order": 0.34, "charge": -0.72, "hydrogen_bonds_accepted": 0, "angle_from_the_leaving_atom": 92}, {"atoms": "Al6–O8", "group": "OH₂", "length_ang": 1.986, "bond_order": 0.33, "charge": -0.71, "hydrogen_bonds_accepted": 0, "angle_from_the_leaving_atom": 89}, {"atoms": "Al6–F9", "group": "F", "length_ang": 1.765, "bond_order": 0.48, "charge": -0.7, "hydrogen_bonds_accepted": 0, "angle_from_the_leaving_atom": 93}, {"atoms": "Al6–O10", "group": "O(P)", "length_ang": 1.837, "bond_order": 0.43, "charge": -1.0, "hydrogen_bonds_accepted": 0, "angle_from_the_leaving_atom": 94}, {"atoms": "Al6–O15", "group": "OH₂", "length_ang": 1.962, "bond_order": 0.35, "charge": -0.72, "hydrogen_bonds_accepted": 0, "angle_from_the_leaving_atom": 177}]}, {"point": "held point 1", "what": "No lower saddle was found for this part, in which Al6–N5 breaks. In its place this is the structure relaxed with N5–Al6 held apart, from which DFT falls to the bonded side when it's let go.", "force_left_on_that_bond_eV_per_ang": 0.02, "free_energy_at_25_C_kJ_per_mol": {"ωB97M-V": -5.4, "PBE0-D3(BJ)": -6.3, "r²SCAN-D4": -19.4, "LC-ωPBE-D3(BJ)": -4.3, "ωB97M-V in C-PCM": -19.2}, "energy_without_thermal_terms_by_ωB97M-V_kJ_per_mol": -75.9, "centre": "Al6", "centre's_charge": 1.57, "centre's_neighbours": [{"atoms": "Al6–N5", "group": "NH₂(Al), which leaves", "length_ang": 3.519, "bond_order": 0.05, "charge": -1.1, "hydrogen_bonds_accepted": 0}, {"atoms": "Al6–O7", "group": "OH₂", "length_ang": 1.87, "bond_order": 0.41, "charge": -0.72, "hydrogen_bonds_accepted": 0, "angle_from_the_leaving_atom": 68}, {"atoms": "Al6–O8", "group": "OH₂", "length_ang": 1.869, "bond_order": 0.41, "charge": -0.72, "hydrogen_bonds_accepted": 0, "angle_from_the_leaving_atom": 70}, {"atoms": "Al6–F9", "group": "F", "length_ang": 1.741, "bond_order": 0.5, "charge": -0.69, "hydrogen_bonds_accepted": 0, "angle_from_the_leaving_atom": 96}, {"atoms": "Al6–O10", "group": "O(P)", "length_ang": 1.786, "bond_order": 0.47, "charge": -1.02, "hydrogen_bonds_accepted": 0, "angle_from_the_leaving_atom": 80}, {"atoms": "Al6–O15", "group": "OH₂", "length_ang": 1.852, "bond_order": 0.42, "charge": -0.73, "hydrogen_bonds_accepted": 0, "angle_from_the_leaving_atom": 171}]}, {"point": "the products' complex", "molecules": "AlH₉PO₈F + AlH₈NO₄", "free_energy_at_25_C_kJ_per_mol": {"ωB97M-V": -114.3, "PBE0-D3(BJ)": -102.8, "r²SCAN-D4": -124.8, "LC-ωPBE-D3(BJ)": -112.7, "ωB97M-V in C-PCM": -118.3}, "energy_without_thermal_terms_by_ωB97M-V_kJ_per_mol": -207.4, "centre": "Al6", "centre's_charge": 1.49, "centre's_neighbours": [{"atoms": "Al6–N5", "group": "NH₃(Al), which leaves", "length_ang": 4.588, "bond_order": 0, "charge": -0.8, "hydrogen_bonds_accepted": 0}, {"atoms": "Al6–O7", "group": "OH₂", "length_ang": 2.003, "bond_order": 0.31, "charge": -0.69, "hydrogen_bonds_accepted": 0}, {"atoms": "Al6–O8", "group": "OH₂", "length_ang": 1.927, "bond_order": 0.37, "charge": -0.73, "hydrogen_bonds_accepted": 0}, {"atoms": "Al6–F9", "group": "F", "length_ang": 1.751, "bond_order": 0.48, "charge": -0.69, "hydrogen_bonds_accepted": 0}, {"atoms": "Al6–O14", "group": "O(P)", "length_ang": 1.824, "bond_order": 0.46, "charge": -1.03, "hydrogen_bonds_accepted": 0}, {"atoms": "Al6–O15", "group": "OH₂", "length_ang": 1.927, "bond_order": 0.37, "charge": -0.73, "hydrogen_bonds_accepted": 0}, {"atoms": "Al6–O17", "group": "OH₂", "length_ang": 1.967, "bond_order": 0.34, "charge": -0.73, "hydrogen_bonds_accepted": 0}]}], "barrier": {"at_25_C_kJ_per_mol": {"ωB97M-V": 68.1, "PBE0-D3(BJ)": 61.7, "r²SCAN-D4": 60.5, "LC-ωPBE-D3(BJ)": 68.3, "ωB97M-V in C-PCM": 67.7}, "range_over_the_methods_kJ_per_mol": 7.8, "that_range_as_percent_of_ωB97M-V's_barrier": 11, "by_ωB97M-V_it_runs": "from intermediate 1 to held point 1", "its_parts_by_ωB97M-V_kJ_per_mol": {"energy_in_a_vacuum": 77.6, "the_continuum": 12.8, "zero_point_energy": -18.1, "thermal_enthalpy": 2.4, "minus_T_times_entropy": -6.5}, "the_same_rise_by_the_structures'_B3LYP-D4_kJ_per_mol": 61.7}, "rates": [{"celsius": 25, "barrier_by_ωB97M-V_kJ_per_mol": 68.1, "log10_of_the_rate_per_second_with_1_mol_per_L_of_etchant": {"ωB97M-V": 0.9, "PBE0-D3(BJ)": 2.0, "r²SCAN-D4": 2.2, "LC-ωPBE-D3(BJ)": 0.8, "ωB97M-V in C-PCM": 0.9}}, {"celsius": 80, "barrier_by_ωB97M-V_kJ_per_mol": 67.3, "log10_of_the_rate_per_second_with_1_mol_per_L_of_etchant": {"ωB97M-V": 2.9, "PBE0-D3(BJ)": 3.9, "r²SCAN-D4": 4.0, "LC-ωPBE-D3(BJ)": 2.9, "ωB97M-V in C-PCM": 3.0}}, {"celsius": 160, "barrier_by_ωB97M-V_kJ_per_mol": 66.3, "log10_of_the_rate_per_second_with_1_mol_per_L_of_etchant": {"ωB97M-V": 5.0, "PBE0-D3(BJ)": 5.7, "r²SCAN-D4": 5.9, "LC-ωPBE-D3(BJ)": 4.9, "ωB97M-V in C-PCM": 5.0}}], "net_reaction": {"about": "That bond's reaction with the neutral reagent, between separate molecules in the continuum with no explicit water, each at 1 mol/L but for water, which is pure. The form of [OH][Al]([OH])(<-[OH2])[NH][Al]([OH])(<-[OH2])[F] that is used has NH₂(Al)(Al) and OH(Al) in place of the named form's NH(Al)(Al) and OH₂(Al), since none was found that is clearly lower by ωB97M-V. The form of [NH2][Al]([OH])([OH])<-[OH2] that is used has NH₃(Al) and OH(Al) in place of the named form's NH₂(Al) and OH₂(Al), since none was found that is clearly lower by ωB97M-V. Against eight measured equilibria, ωB97M-V's net reactions are 28 kJ/mol (109%) too favourable for the four in which HF replaces a borate's OH, and 6 (47%) off on average for the rest.", "smiles": "O=P(O)(O)O + [OH][Al]([OH])(<-[OH2])[NH][Al]([OH])(<-[OH2])[F] >> O=P(O)(O)[O][Al]([OH])(<-[OH2])[F] + [NH2][Al]([OH])([OH])<-[OH2]", "free_energy_at_25_C_kJ_per_mol": {"ωB97M-V": -69.2, "PBE0-D3(BJ)": -64.6, "r²SCAN-D4": -67.4, "LC-ωPBE-D3(BJ)": -67.0, "CCSD(T)": -74.2, "ωB97M-V in C-PCM": -67.7}, "energy_without_thermal_terms_by_ωB97M-V_kJ_per_mol": -68.9}, "starts_in_the_search": 9601, "doubts": ["Some of these results are doubtful; see the notes after them."], "series": ["M(OH)F(H₂O)–NHM(OH)₂(H₂O), in which what changes is the element M", "Al(OH)F(H₂O)–NHAl(OH)₂(H₂O) with each etchant"], "structures_ang": {"the separate cluster": ["O 0.957 2.747 -0.684", "Al 0.878 1.086 -0.197", "O 2.203 0.341 0.637", "O 0.548 0.195 -1.786", "N -0.664 0.599 0.818", "Al -1.328 -1.195 0.680", "O -1.091 -1.520 -1.047", "O -0.530 -2.275 1.784", "F -2.986 -1.183 1.078", "H 1.302 3.404 -0.065", "H 3.103 0.472 0.310", "H -0.138 -0.588 -1.641", "H 0.294 0.703 -2.574", "H -1.426 1.239 0.563", "H -1.068 -2.429 -1.379", "H -0.480 0.797 1.810", "H 0.425 -2.395 1.695"], "the reactants' complex": ["O 0.767 -2.381 -1.492", "Al 1.472 -0.672 -1.429", "O 2.086 1.226 -1.564", "O -0.021 -0.055 -2.423", "N 1.214 -0.423 0.461", "Al -0.316 -1.042 1.561", "O -1.694 -0.498 0.332", "O -1.890 -1.745 2.650", "F 0.669 -1.597 2.908", "O -1.389 1.600 -1.084", "P -0.833 2.848 -0.365", "O -1.124 2.782 1.128", "O -1.630 4.133 -0.963", "O 0.614 3.127 -0.725", "O -0.575 0.673 2.408", "O 3.008 -1.185 -2.153", "O -0.339 -2.754 0.685", "H 0.146 -2.707 -0.260", "H 2.402 1.490 -2.442", "H -0.653 -0.761 -2.635", "H -0.560 0.698 -1.968", "H 2.012 -0.896 0.901", "H -1.602 0.368 -0.207", "H -1.717 -1.816 3.603", "H -2.737 -1.278 2.561", "H 1.368 0.562 0.693", "H 1.483 1.990 -1.234", "H -2.578 4.124 -0.753", "H 0.096 0.904 3.067", "H -0.790 1.534 1.871", "H 3.693 -0.515 -2.271", "H -2.017 -1.178 -0.279", "H 1.388 -3.069 -1.767", "H 0.045 -3.488 1.186"], "saddle 1": ["O -0.589 -1.080 2.166", "Al -0.530 -1.561 0.264", "O -2.394 -2.320 0.592", "O -1.521 0.074 -0.054", "N 1.176 -0.630 -0.085", "Al 1.587 0.868 -1.194", "O 2.738 1.970 -0.394", "O 0.366 1.624 -2.224", "F 2.532 0.078 -2.419", "O -0.056 3.810 2.310", "P 0.421 2.328 1.903", "O -0.091 1.347 2.924", "O 0.031 2.027 0.467", "O 1.986 2.494 1.962", "O -1.173 -0.164 -3.394", "O 0.267 -3.141 0.597", "O -0.865 -2.000 -1.595", "H -0.050 -1.663 2.723", "H -2.669 -3.046 0.009", "H -2.404 0.138 0.340", "H -1.006 0.918 0.184", "H 1.787 -1.379 -0.429", "H 2.405 2.312 1.030", "H -0.229 2.210 -1.736", "H 3.679 1.802 -0.548", "H -1.002 3.871 2.522", "H -0.400 -0.127 2.463", "H -0.316 -3.879 0.814", "H -0.781 -0.400 -4.248", "H -0.581 0.555 -3.013", "H 1.561 -0.422 0.843", "H -2.588 -2.609 1.499", "H -0.309 -2.707 -1.956", "H -0.982 -1.298 -2.320"], "intermediate 1": ["O 4.181 0.071 -0.282", "Al 2.450 -0.170 -0.252", "O 1.816 -0.768 -1.818", "O 2.093 -1.272 1.102", "N 1.408 1.371 0.060", "Al -0.560 1.336 -0.297", "O -0.967 1.570 1.611", "O -0.159 0.973 -2.208", "F -0.623 3.076 -0.590", "O -0.718 -0.470 -0.003", "P -0.934 -1.953 -0.253", "O -0.313 -2.301 -1.673", "O -0.060 -2.721 0.826", "O -2.337 -2.457 -0.197", "O -2.471 1.348 -0.742", "O -4.080 -0.468 0.265", "O 0.555 -0.035 3.043", "H 4.562 0.585 -1.007", "H 2.459 -1.057 -2.482", "H 2.838 -1.770 1.468", "H 1.778 2.141 -0.507", "H 1.555 1.685 1.025", "H -0.865 2.471 1.954", "H 0.613 0.344 -2.294", "H 0.051 1.755 -2.741", "H -0.429 0.964 2.213", "H 0.549 -1.797 -1.821", "H 0.821 -2.246 0.982", "H -2.894 2.220 -0.718", "H -3.115 0.681 -0.350", "H -4.871 -0.597 -0.279", "H -3.512 -1.268 0.101", "H 1.133 -0.503 2.389", "H 0.046 -0.738 3.476"], "held point 1": ["O 0.217 -2.589 0.374", "Al -1.566 -2.349 0.613", "O -2.159 -3.987 0.864", "O -1.779 -1.348 2.089", "N -2.168 -1.319 -0.744", "Al 0.644 0.572 -1.694", "O 1.016 -1.259 -1.641", "O -0.854 1.685 -1.582", "F 0.383 0.447 -3.411", "O 0.784 0.669 0.083", "P 1.072 0.540 1.572", "O 2.043 1.544 2.102", "O -0.311 0.658 2.327", "O 1.615 -0.924 1.839", "O 2.200 1.552 -1.912", "O -2.031 2.161 0.671", "O 3.395 2.670 0.056", "H 0.557 -3.494 0.425", "H -3.116 -4.115 0.900", "H -1.830 -1.817 2.934", "H -2.907 -0.628 -0.637", "H -2.064 -1.544 -1.730", "H 0.719 -1.844 -0.844", "H -1.470 1.773 -2.325", "H -1.332 1.892 -0.707", "H 0.880 -1.762 -2.459", "H -1.464 1.720 1.343", "H -0.936 -0.198 2.248", "H 2.521 1.862 -2.772", "H 2.693 2.028 -1.146", "H 1.108 -1.634 1.322", "H -2.023 3.102 0.907", "H 3.239 3.627 0.074", "H 2.927 2.308 0.858"], "the products' complex": ["O 1.776 0.783 0.769", "Al 0.551 1.758 1.661", "O 1.022 2.935 2.896", "O -1.175 1.548 1.196", "N 0.719 3.194 0.226", "Al -0.537 -0.693 -1.862", "O -2.226 -1.730 -2.154", "O -1.572 0.787 -1.190", "F -0.690 -0.087 -3.498", "O 1.010 -3.378 -0.295", "P 0.231 -2.470 0.639", "O 1.019 -1.892 1.794", "O -0.939 -3.332 1.362", "O -0.503 -1.376 -0.171", "O 1.140 0.223 -1.615", "O 0.329 0.271 3.015", "O 0.416 -2.277 -2.535", "H 1.884 -0.122 1.110", "H 1.055 2.658 3.820", "H -1.677 0.942 1.758", "H -1.416 1.112 -0.219", "H 0.115 4.000 0.408", "H 1.673 3.559 0.151", "H -1.627 1.568 -1.760", "H 1.171 -2.097 -3.117", "H -2.794 -1.855 -1.376", "H -1.514 -3.798 0.732", "H 0.538 -0.635 2.605", "H 1.314 0.979 -2.196", "H 1.418 0.490 -0.650", "H 0.468 2.847 -0.704", "H 0.868 0.334 3.819", "H 0.759 -2.824 -1.749", "H -2.804 -1.421 -2.871"]}, "notes_on_the_results": {"doubts": ["The highest point of the climb is held point 1, and no saddle, so the barrier is only a rough one."]}, "run_times": ["search by a learned potential (OrbMol-v2) plus a model of solvation (34 atoms): 1,205 s on 32 vCPUs (AMD EPYC).", "convergence of saddles, with the descents to their ends, by B3LYP-D4 in C-PCM water, in PySCF, 5 runs (34 atoms): 767 to 1,529 s each on 16 vCPUs (AMD EPYC, Intel Xeon).", "relaxation of the lowest candidates by B3LYP-D4 in C-PCM water, in PySCF, 6 runs (34 atoms): 378 to 779 s each on 16 vCPUs (AMD EPYC, Intel Xeon).", "search by a learned potential (OrbMol-v2) plus a model of solvation, 12 runs (11 to 34 atoms): 48 to 1,629 s each on 16 vCPUs (AMD EPYC, Intel Xeon).", "vibrations by B3LYP-D4 in C-PCM water, in PySCF, 5 runs (34 atoms): 1,228 to 2,312 s each on 32 vCPUs (AMD EPYC, Intel Xeon).", "def2-TZVPD single points in PySCF, in four functionals in SMD water, and in ωB97M-V also in C-PCM and a vacuum, 12 runs (34 atoms): 1,217 to 1,763 s each on 8 vCPUs (AMD EPYC, Intel Xeon).", "relaxed scan of a bond by B3LYP-D4 in C-PCM water, in PySCF (34 atoms): 1,165 s on 16 vCPUs (Intel Xeon).", "relaxation of the lowest candidates by B3LYP-D4 in C-PCM water, in PySCF, 2 runs (14 to 17 atoms): 157 to 228 s each on 8 vCPUs (AMD EPYC).", "vibrations by B3LYP-D4 in C-PCM water, in PySCF, 4 runs (14 to 17 atoms): 203 to 214 s each on 16 vCPUs (AMD EPYC).", "relaxation of the lowest candidates by B3LYP-D4 in C-PCM water, in PySCF, 4 runs (8 to 17 atoms): 66 to 276 s each on 4 vCPUs (AMD EPYC, Intel Xeon).", "def2-TZVPD single points in PySCF, in four functionals in SMD water, and in ωB97M-V also in C-PCM and a vacuum, 6 runs (8 to 17 atoms): 117 to 362 s each on 4 vCPUs (AMD EPYC, Intel Xeon).", "search by a learned potential (OrbMol-v2) plus a model of solvation (8 atoms): 161 s on 4 vCPUs (AMD EPYC).", "vibrations by B3LYP-D4 in C-PCM water, in PySCF, 2 runs (8 to 11 atoms): 79 to 144 s each on 4 vCPUs (AMD EPYC, Intel Xeon)."]}